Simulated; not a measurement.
{"formula": "CaNiC2", "space_group": "Amm2", "property": "electron–phonon coupling and superconductivity", "method": {"name": "An attempt at harmonic phonons and their coupling to the electrons by linear response in r²SCAN, without spin–orbit coupling, and then at the isotropic Eliashberg equations, with an assumed μ* of 0.13, the conventional value (arXiv:cond-mat/9604124), which we take at the phonons' root mean square energy", "program": "dft"}, "notes": ["The DFT code relaxed the crystal again in r²SCAN, where its volume is the same. Linear response gave its harmonic phonons and their coupling to the electrons, on a mesh that stands for a supercell 11 Å wide. The electrons' smearing of 0.4 eV, with which the phonons were calculated, can hide a weak charge-density wave. For the sums over the Fermi surface, the phonons and their coupling were interpolated onto a much denser mesh."], "caution": "Some of these results are doubtful; see the notes after them.", "values": {"electron_phonon_coupling_lambda": null, "superconducting_temperature_K": null}, "structure": {"cell": {"a": 3.673, "b": 4.517, "c": 6.001}, "sites": [["Ca", "2a", 0, 0, 0], ["Ni", "2b", 0.5, 0, 0.3803], ["C", "4e", 0.5, 0.147, 0.6899]], "relaxed_in": "r²SCAN", "starting_structure": "a calculated one from the Open Quantum Materials Database"}, "ground_state": {"method": "r²SCAN", "program": "dft", "energy_above_hull_meV_per_atom": 14, "magnetic_order": "none"}, "notes_on_the_results": {"notes": ["No value is given. It is a semimetal or a poor metal, with a plasma energy of 0.2 eV in r²SCAN, whose few carriers depend too much on the functional and the mesh.", "The run's numbers follow all the same. They may be far off.", "Coupling: λ = 0.02, with 0.05 states per eV per atom at r²SCAN's Fermi level. The density of states is averaged over much less than 0.1 eV, and a mean over that range differs from it. The phonons that couple have a logarithmic mean of 30.2 meV and a root mean square of 43.7 meV, so λ⟨ω²⟩ = 46 meV². That product goes inversely as the mass of the atoms that move, so it weighs light atoms most, and compares the strength of scattering only between crystals of like masses. The highest phonon is 189.7 meV.", "Phonons under 32.7 meV give half of λ. By wavevector, under 1% of the zone gives half. The three lowest of the 12 branches give 24%. By the atoms that move, Ca gives 0.00, Ni gives 0.01 and C gives 0.01.", "Transition: the isotropic Eliashberg equations give none down to 0.1 K with an assumed repulsion of μ* = 0.13, or even 0.10.", "The coupling makes the electrons 1 + λ = 1.02 times as heavy, and with that their heat capacity over the temperature is γ = 0.44 mJ/(mol K²) per formula unit. The bands alone give a plasma energy of E = 0.2 eV and a Fermi speed of v = 0.07 × 10⁶ m/s, in the mean over directions. With no isotropic transition, no gap, penetration depth or coherence length is given.", "With an eighth of the points on the mesh for the Fermi surface, λ comes out 5% higher. The density of states on the mesh for the Fermi surface is 46% below the converged one, so λ is probably about as much too low. The figure that is given for the states at the Fermi level is the converged one, and not the mesh's. The phonons' own mesh wasn't refined. The phonons were calculated directly at none of the wavevectors that would double the primitive cell, so an instability there could be missed.", "The remaining notes are on the crystal's structure and ground state.", "The crystal lies 14 meV per atom above another structure of this formula, one from our own calculations in space group Cc.", "The ground state's bands, in r²SCAN, touch or overlap only slightly, and that functional can close a real gap."], "on_the_method": {"known_error": "In our tests on 39 superconductors it gave 0.3 to 5.5 times the measured transition temperature, and typically 1.3 times, on 20 its λ was typically 1.5 times the value inferred from experiment, and a few metals that hardly superconduct, or don't, got transitions of up to 12 K. Those runs had passed the checks that this one failed."}}, "run_times": {"this_property": ["r²SCAN single point (4 atoms, 180 k-points): 6 s on 4 vCPUs (Intel Xeon).", "r²SCAN relaxation (4 atoms, 672 k-points, 4 steps): 14 s on 4 vCPUs (Intel Xeon).", "r²SCAN relaxation (4 atoms, 4,050 k-points, 2 steps): 14 s on 16 vCPUs (Intel Xeon).", "r²SCAN DFPT electron–phonon coupling with its ground state, Boltzmann resistivity and Eliashberg equations (4 atoms, 9×9×9 k-mesh, 3×3×3 q-mesh, 22×22×22 fine k- and q-mesh): 30 min on 16 vCPUs (Intel Xeon).", "Together these used 8.1 vCPU-hours."]}}